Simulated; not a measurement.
{"formula": "La6MoO12", "space_group": "R-3", "property": "point defect", "of": {"defect": "interstitial La"}, "method": {"name": "DD-RSH-CAM supercell at one k-point, with the atoms held where r²SCAN left them after a search in PBEsol, and corrected for its size", "program": "VASP 6.6.1, with our DFT code for the band gap and the permittivities, and pydefect 0.10.1 for the correction", "known_error": "This sort of defect wasn't checked systematically, but donors' levels deeper than 0.1 eV were 0.4 eV from measured ones on average, and anion vacancies' 0.2 eV."}, "notes": ["Charges from +3 to +1 were calculated, in a supercell of 57 atoms whose images lie 9.9 Å apart. There, at one mean-value k-point, away from Γ, VASP relaxed nine defect structures with PBEsol, and then, with r²SCAN, the best at each charge that the defect held. A relaxation stops, often at its first step in the second functional, once it is predicted to gain under 4 meV more in the first or 8 meV in the second, and that gain is counted. One that runs out of steps may have up to 50 meV left. The size correction (after Kumagai and Oba) uses a static permittivity of 22 to 36 by axis.", "Where La has a partly filled d or f shell, its levels are less sure, since its structures and spins come from semilocal functionals, and a hybrid too can misplace such a shell.", "Each charge's spin was chosen at a k-point that splits degenerate levels, and in PBEsol unless another came close there, so a higher one may be the true one. Only its likeliest places were calculated, so a lower one may have been missed. Only the nearest neighbours are listed, so longer bonds may be left out.", "The remaining notes are on the crystal's structure and ground state.", "The gap in r²SCAN is typically 20 to 30% too narrow, by our tests."], "caution": "Some of these results are doubtful; see the notes after them.", "values": {"host_band_gap_eV": 4.7, "stable_charges": [3, 2, 1, 0], "further_charges_may_be_stable": true, "transition_levels": [{"charges": "+3/+2", "above_valence_band_eV": 2.9, "below_conduction_band_eV": 1.8}, {"charges": "+2/+1", "above_valence_band_eV": 3.51, "below_conduction_band_eV": 1.19}, {"charges": "+1/0", "above_valence_band_eV": null, "below_conduction_band_eV": null}]}, "structure": {"cell": {"a": 10.294, "c": 9.939}, "sites": [["La", "18f", 0.0482, 0.2566, 0.6486], ["Mo", "3a", 0, 0, 0], ["O", "18f", 0.0375, 0.2277, 0.4046], ["O", "18f", 0.0403, 0.1754, 0.8939]], "relaxed_in": "r²SCAN", "starting_structure": "a calculated one from the Alexandria database"}, "ground_state": {"method": "r²SCAN", "program": "our DFT code", "energy_above_hull_meV_per_atom": 8, "magnetic_order": "none"}, "notes_on_the_results": {"notes": ["VASP then ran DD-RSH-CAM on three of the defect's structures and on the perfect cell, with the atoms held. Those are the states that were stable in r²SCAN or might become so, with any other spin that lay lowest in PBEsol but that neither of the two could hold, and the hybrid hasn't tested any other charge. The valence-band top is the perfect cell's highest level, moved by r²SCAN's step from its k-point to the true top, and the gap of 4.7 eV is DD-RSH-CAM's by our DFT code. DD-RSH-CAM's share of exact exchange falls from 100% at short range to 22% at long range, which is the inverse of the crystal's electronic permittivity, and is half way between at 0.3 Å. Where a band edge is made of d levels whose shell isn't full, DD-RSH-CAM's gap can be far too wide: by 1 to 3 eV in the monoxides from MnO to NiO (Liu et al., 2020, J. Phys.: Condens. Matter 32, 015502). In our tests it is 0.7 eV too wide in TiO₂, whose shell is empty, and in LiCoO₂, whose cobalt has no moment, it is 6.5 eV where HSE06 gives 4.2.", "As the Fermi level rises through the gap, the defect's charge goes from +3 to +2, then +1, then 0. (+3/+2) lies 2.90 eV above the valence-band top and 1.80 eV below the conduction-band bottom. (+2/+1) lies 3.51 eV above the valence-band top and 1.19 eV below the conduction-band bottom. (+1/0) isn't settled: at a charge of 0, its electron might trap itself in so polar a crystal, and no distortion that would trap it was calculated. It isn't known whether the defect can turn negative.", "Counting from the valence-band top, the study from r²SCAN's energies, in HSE06's gap of 3.7 eV, has (+3/+2) at 2.55 eV; (+2/+1) at 3.01 eV; (+1/0) not settled. That puts (+3/+2) 1.17 eV and (+2/+1) 0.71 eV below HSE06's conduction-band bottom.", "At a charge of +3, it has 6 O at 2.36 to 2.40 Å. At a charge of +2, with one unpaired electron and 81% of the atoms' spin on one Mo, it has 6 O at 2.35 to 2.45 Å. At a charge of +1, it has 6 O at 2.27 to 2.65 Å, and one Mo atom has moved 0.9 Å away from it.", "At a charge of +1, DD-RSH-CAM leaves a force of 0.8 eV/Å, net of any in the perfect cell, on an atom, so that state might gain up to some tenths of an eV by relaxing."]}, "run_times": {"this_property": ["Our DFT code, r²SCAN DFPT permittivity and Born charges with their ground state (19 atoms, 54 k-points, further k-points of its own for the field's response): 15 s on 16 vCPUs (AMD EPYC).", "Our DFT code, RPA@r²SCAN dielectric matrix at one q-point with its ground state (19 atoms, 4 k-points, 1,268 empty bands, 150 eV screening cutoff): 34 s on 16 vCPUs (AMD EPYC).", "Our DFT code, DD-RSH-CAM single point (19 atoms, 54 k-points): 88 s on 16 vCPUs (AMD EPYC).", "Our DFT code, DD-RSH-CAM's screened stand-in single point with band energies (19 atoms, 54 k-points, bands at 2 k-points): 2.5 min on 16 vCPUs (AMD EPYC).", "Our DFT code, r²SCAN single point (19 atoms, 54 k-points): 9 s on 4 vCPUs (Intel Xeon 6975P-C).", "Our DFT code, HSE06 single point with band energies (19 atoms, 54 k-points, bands at 2 k-points): 2.5 min on 16 vCPUs (AMD EPYC).", "Our DFT code, r²SCAN single point with band energies (19 atoms, 81 k-points, bands at 4 k-points): 19 s on 4 vCPUs (Intel Xeon Platinum 8488C).", "Our DFT code, r²SCAN DFPT Γ-point phonons, permittivity and Born charges with their ground state (19 atoms, 54 k-points, further k-points of its own for the field's response): 2.0 min on 4 vCPUs (Intel Xeon 6975P-C).", "pydefect, finite-size charge corrections, 15 runs: 2 to 3 s each on 4 vCPUs (AMD EPYC), summing to 40 s.", "Its runs, timed or not, include those on the perfect crystal, and the semilocal search for the defect's structures."]}}